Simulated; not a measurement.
{"formula": "RbZnRhF6", "space_group": "Imma", "property": "Bader charges", "method": {"name": "r²SCAN, with Bader's analysis of the density", "program": "our DFT code", "known_error": "In our tests on over 100 crystals, our DFT code's and VASP's mean charges of an element differed by 0.01 e in the median, and by about 0.3 e at most, in perchlorates, where our DFT code's match a calculation with all the electrons."}, "notes": ["Sites are numbered by element in the order of the structure's list, and are given only where an element's atoms differ by 0.05 e or more.", "A Bader charge is not an oxidation state: in a salt it's usually smaller, and in an alloy it also counts how the atoms share the space.", "Our own script averages the atoms' charges, and gives any maximum of the density on a bond between two like atoms of a non-metal or metalloid to those atoms.", "The remaining notes are on the crystal's structure and ground state.", "In our tests on compounds of Rh, Ir, Pd, Pt or Au with oxygen or a halogen, the gap in r²SCAN was typically 30 to 50% narrower than HSE06's, which may itself be too wide."], "values": {"mean_charges_e": {"Rb": 0.94, "Zn": 1.54, "Rh": 1.68, "F": -0.69}, "charges_of_unlike_sites_e": {"F1": -0.78, "F2": -0.61, "F3": -0.69}, "mean_basin_volumes_Å3": {"Rb": 29.9, "Zn": 8.4, "Rh": 12.1, "F": 14.5}}, "structure": {"cell": {"a": 7.27, "b": 7.262, "c": 10.525}, "sites": [["Rb", "4e", 0, 0.25, 0.5988], ["Zn", "4c", 0.25, 0.25, 0.25], ["Rh", "4a", 0, 0, 0], ["F", "4e", 0, 0.25, 0.3174], ["F", "4e", 0, 0.25, 0.9233], ["F", "16j", 0.2024, 0.0462, 0.121]], "relaxed_in": "r²SCAN", "starting_structure": "a calculated one from the Alexandria database"}, "ground_state": {"method": "r²SCAN", "program": "our DFT code", "energy_above_hull_meV_per_atom": 0, "magnetic_order": "none"}, "run_times": {"this_property": ["Our DFT code, r²SCAN single point with Bader charges (18 atoms, 5×5×5 k-mesh): 31 s on 4 vCPUs (Intel Xeon)."]}}